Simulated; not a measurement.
{"formula": "MgMnFe2C", "space_group": "P4/mmm", "property": "plasma frequency and Fermi velocity", "method": {"name": "r²SCAN", "program": "The DFT code and BoltzTraP2 26.3.1", "known_error": "In our tests on 28 metals, its plasma frequencies missed the measured ones by 13% in the median and were mostly too high, most of all in the magnets Fe and FeSn, at 1.7 and 2.6 times the measured."}, "notes": ["BoltzTraP2 interpolated the bands from 1814 irreducible k-points. The sums over the Fermi surface are at 300 K, without spin–orbit coupling, averaged over magnetic domains. The plasma frequency is Drude's, unscreened. All electrons are taken to have one mean free path λ, which isn't calculated. Correlations that make electrons heavier are left out.", "These are the figures of the magnetic order that is given, and can change much with that order.", "The remaining notes are on the crystal's structure and ground state.", "r²SCAN puts the magnetic metals Cr, Fe and Co too low in energy beside many of their compounds, so one that has been made can seem unstable, most of all where that element is among its competing phases.", "r²SCAN can give a metal moments that are too large, or that the real one lacks, and can choose the wrong order."], "caution": "The crystal's structure or ground state is in some doubt; see the notes after the results.", "values": {"plasma_frequency_eV": 2.05, "rms_fermi_velocity_1e5_m_per_s": 2.08, "resistivity_times_mean_free_path_1e-16_ohm_m2": 26.8, "lowest_plasma_frequency_eV": 1.81, "highest_plasma_frequency_eV": 2.45, "resistivity_times_mean_free_path_along_best_axis_1e-16_ohm_m2": 20.1, "resistivity_times_mean_free_path_along_worst_axis_1e-16_ohm_m2": 32.1}, "structure": {"cell": {"a": 3.874, "c": 4.069}, "sites": [["Mg", "1a", 0, 0, 0], ["Mn", "1c", 0.5, 0.5, 0], ["Fe", "2e", 0, 0.5, 0.5], ["C", "1d", 0.5, 0.5, 0.5]], "relaxed_in": "r²SCAN", "starting_structure": "a calculated one from the Alexandria database"}, "ground_state": {"method": "r²SCAN", "program": "dft", "energy_above_hull_meV_per_atom": 95, "magnetic_order": "antiferromagnetic"}, "notes_on_the_results": {"notes": ["The plasma frequency is 1.81 eV in the ab plane and 2.45 along c, with a root mean square of 2.05. On their own k-mesh, these sums have 0.45 states per eV and atom at the Fermi level.", "The resistivity times λ is 32.1 × 10⁻¹⁶ Ω m² in the ab plane and 20.1 along c, with a harmonic mean of 26.8.", "The remaining notes are on the crystal's structure and ground state.", "In its magnetic order, a distortion strains the crystal by up to 0.6% and shifts atoms by up to 0.07 Å, which is averaged out in the structure that is given."]}, "run_times": {"this_property": ["r²SCAN single point with band energies, 12 runs (20 atoms, 405 k-points, spin-polarised): from 55 s (bands at 363 k-points) to 1.8 min (bands at 320 k-points) on 16 vCPUs (AMD EPYC), summing to 16 min.", "BoltzTraP2, band interpolation and Boltzmann transport, 4 runs (20 atoms): from 5 s (14 bands, 82 irreducible k-points) to 24 s (16 bands, 1,814 irreducible k-points) on 4 vCPUs (AMD EPYC), summing to 42 s.", "Together these used 4.3 vCPU-hours."]}}